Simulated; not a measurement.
{"formula": "ZnFeSnO4", "space_group": "P4_122", "property": "Bader charges", "method": {"name": "r²SCAN+U (U = 2.5 eV on Fe), with Bader's analysis of the density", "program": "our DFT code", "known_error": "In our tests on over 100 crystals, our DFT code's and VASP's mean charges of an element differed by 0.01 e in the median, and by about 0.3 e at most, in perchlorates, where our DFT code's match a calculation with all the electrons."}, "notes": ["A Bader charge is not an oxidation state: in a salt it's usually smaller, and in an alloy it also counts how the atoms share the space.", "Our own script averages the atoms' charges, and gives any maximum of the density on a bond between two like atoms of a non-metal or metalloid to those atoms.", "The values leave out spin–orbit coupling.", "The remaining notes are on the crystal's structure and ground state.", "In our tests on oxides, the gap in r²SCAN with a U missed measured ones by 0.5 eV on average, and was about as often too wide as too narrow.", "r²SCAN+U can choose the wrong magnetic order, or give one to a crystal that really has none."], "caution": "The crystal's structure or ground state is in some doubt; see the notes after the results.", "values": {"mean_charges_e": {"Zn": 1.34, "Fe": 1.44, "Sn": 2.52, "O": -1.33}, "mean_basin_volumes_Å3": {"Zn": 11.2, "Fe": 9.3, "Sn": 9.8, "O": 13.0}}, "structure": {"cell": {"a": 6.199, "c": 8.56}, "sites": [["Zn", "4c", 0.256, 0.256, 0.375], ["Fe", "4a", 0, 0.2301, 0], ["Sn", "4b", 0.5, 0.234, 0], ["O", "8d", 0.0082, 0.2598, 0.7544], ["O", "8d", 0.2605, 0.4761, 0.9912]], "relaxed_in": "r²SCAN+U (U = 2.5 eV on Fe)", "starting_structure": "a calculated one from the Open Quantum Materials Database"}, "ground_state": {"method": "r²SCAN+U", "program": "our DFT code", "energy_above_hull_meV_per_atom": 0, "magnetic_order": "antiferromagnetic"}, "notes_on_the_results": {"notes": ["The remaining notes are on the crystal's structure and ground state.", "The lowest calculated mixture of competing phases rests on the fitted energy of Fe, with which that metal's compounds are usually off by 0.1 eV for each of its atoms, and seldom by over 0.3. Alloys and other metal-rich compounds of Fe are left out in r²SCAN+U, and one of them might lower the mixture."]}, "run_times": {"this_property": ["Our DFT code, r²SCAN+U single point with Bader charges (56 atoms, 54 k-points, spin-polarised): 93 s on 16 vCPUs (AMD EPYC)."]}}